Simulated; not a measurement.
{"material": "amorphous SiO₂/largely crystalline HfO₂ with an oxide layer of 50% C and 50% Ca", "family": "dipole layers between amorphous silica and largely crystalline hafnia", "design": {"dopant": "C", "codopant": "Ca", "share": 50}, "added_cations_1e14_per_cm2": {"C": 3.63, "Ca": 3.63}, "method": "Learned potentials made this structure. NEP89 quenched the two films, and PET-MAD relaxed them, and then, with every mass set to 25 u, melted the middle of the stack at 5000 K, held it at 3200 K for 4.5 ps, cooled it to 1400 K in 9 ps and then to 100 K, and relaxed it. r²SCAN at 500 eV (PAW, Γ point, dipole correction) then relaxed it for up to 12 steps, towards 0.12 eV/Å. Atoms tagged 0 stayed where the potentials put them, and those tagged 2 moved as one body. The undoped stacks' and crystalline oxides' values were calculated beforehand in the DFT code, with the same PAW files. A threshold shift is the vacuum step of a blank, which is the same stack with a layer of HfO₂, less this stack's. In trials with C alone, no chain of bonds joined the silica to the hafnia in 12 of 16 cells. The shift of such a cell is that of two separate faces with the oxide between them, and not of a bonded gate stack. About half of the carbon was free CO₂.", "check_against_measurements": "This method missed its check: for six elements, differences between mean shifts were 0.32 V off, where 0.25 was allowed and predicting no change gives 0.44. That supports a large change's direction, and not its size. The other quantities are unchecked. No measured shift was compared for C. No measured shift was compared for Ca.", "limits": "There is no silicon channel, gate metal or fixed charge, and the layer was put at the interface by hand. The potentials have no explicit long-range electrostatics. PET-MAD's energies favour large dipoles more than r²SCAN's do, so it probably exaggerates differences between layers. The slab's free faces can set its gap. The melt's height is fixed by an assumed volume for each oxide, which the added thickness mostly repeats.", "note": "This is one small glass. Its step scatters from glass to glass by 0.6 to 1.2 V, depending on the layer, so only the mean of many is a prediction. A state's shares are as the DFT code divides it among the atoms, and another division would give other shares.", "zero_of_the_shifts": "The blank only adds HfO₂ to HfO₂, which should shift nothing, yet its vacuum step lies 0.26 ± 0.05 V from that of the stack with no layer, for an unknown cause. So the zero of these shifts is unsure by about that much, and those from the blank were mostly more negative than the measured ones.", "threshold_shift_of_all_cells_V": {"mean": -0.777, "standard_error": 0.092, "cells": 124, "mean_from_the_stack_with_no_layer": -0.517}, "r2SCAN": {"vacuum_step_hafnia_less_silica_eV": -1.504, "slab_gap_eV": 4.112, "highest_filled_state_shares": {"Si": 0.04, "O": 0.94, "Hf": 0.0, "Ca": 0.01, "C": 0.0}, "lowest_empty_state_shares": {"Si": 0.0, "O": 0.39, "Hf": 0.61, "Ca": 0.0, "C": 0.0}, "threshold_shift_V": -0.28, "largest_force_left_eV_per_angstrom": 0.318, "dopants": {"C": {"effective_coordination_number": 2.87, "oxygen_bond_angstrom": 1.278, "share_of_its_oxygens_on_Si": 0.08, "share_of_its_oxygens_on_Hf": 0.42}, "Ca": {"effective_coordination_number": 4.91, "oxygen_bond_angstrom": 2.363, "share_of_its_oxygens_on_Si": 0.29, "share_of_its_oxygens_on_Hf": 0.47}}, "Si_O_Si_bridges": 45, "oxygens_on_one_Si": 6, "O_O_bonds": 0}, "structure_from_the_learned_potentials": {"cell_angstrom": [10.5, 10.5, 30.0], "elements": "Si Si Si O O Si O Si O O O O O Si O Si O Si O O O Si O O Si O O O O O Si Si Si O Si Si O Si O O O O Si O Si O O O O O Si Si O O O Si Si O O O Si O O Si O O O O O O O O O O Hf O Hf Hf Hf O O Hf O O O O O O Hf Hf O Hf Hf O O Hf Hf O O Hf Hf Hf O O O Hf O Hf O Hf Hf O O O O O Hf O O Hf O O O O O O O O O O Hf O O O O O Hf O O Hf O O O Hf O Ca C Ca C Ca Ca O O O O C O O C O O O O O", "tags": "01111111100001010101110111110010001100111110011111000000000100001001011121112222112112211221212212122121211122121112112211112121121122212122222111111111111111111111", "positions_angstrom": [[6.223, 4.49, 6.843], [6.168, 4.509, 9.927], [8.353, 2.563, 11.11], [4.023, 2.858, 12.511], [4.32, 6.288, 15.165], [1.334, 5.634, 10.909], [0.956, 5.026, 9.489], [2.168, 8.995, 17.062], [10.455, 5.92, 11.79], [4.187, 0.811, 6.192], [7.568, 8.087, 6.294], [6.368, 3.982, 8.37], [7.666, 4.291, 6.095], [3.682, 6.638, 13.656], [9.73, 7.758, 7.775], [4.718, 1.383, 12.343], [4.166, 2.169, 8.386], [9.764, 7.415, 12.096], [9.373, 4.705, 8.029], [8.815, 2.519, 12.639], [3.718, 0.351, 13.157], [3.073, 9.432, 12.843], [4.89, 8.663, 6.647], [2.057, 6.604, 13.74], [1.139, 7.834, 14.338], [6.478, 6.069, 10.348], [0.491, 3.148, 15.186], [6.632, 9.163, 10.762], [3.679, 10.112, 8.486], [10.27, 10.38, 7.502], [7.265, 10.343, 9.767], [9.988, 9.17, 8.516], [6.169, 7.696, 7.103], [6.127, 0.39, 8.668], [7.007, 7.614, 10.272], [3.836, 4.271, 11.799], [9.416, 6.224, 5.745], [9.2, 7.764, 6.24], [9.618, 3.226, 10.267], [2.232, 4.536, 11.654], [4.062, 8.162, 13.233], [1.7, 9.226, 13.691], [1.508, 8.559, 10.564], [8.571, 9.499, 9.193], [10.389, 3.931, 9.042], [8.319, 7.383, 11.363], [7.934, 1.107, 10.511], [7.108, 3.59, 10.859], [2.076, 7.034, 10.607], [10.101, 7.578, 13.723], [9.216, 4.729, 6.399], [3.746, 9.859, 6.866], [6.428, 7.874, 8.726], [5.076, 3.48, 6.237], [2.205, 9.547, 6.325], [0.645, 10.102, 6.169], [0.906, 2.618, 6.5], [0.977, 9.071, 9.136], [0.717, 1.18, 5.697], [4.613, 4.313, 10.381], [3.995, 2.358, 6.766], [5.842, 6.102, 6.804], [2.51, 2.918, 6.374], [4.596, 0.791, 9.148], [4.58, 0.988, 10.74], [0.59, 2.769, 8.12], [10.373, 3.712, 5.823], [2.655, 9.431, 11.264], [10.183, 8.895, 5.474], [0.125, 8.586, 11.421], [6.143, 1.322, 12.976], [4.336, 5.546, 12.686], [9.635, 4.656, 22.704], [6.07, 0.916, 18.681], [0.803, 4.716, 19.045], [2.678, 0.52, 19.095], [0.886, 0.521, 22.997], [6.135, 8.43, 24.094], [2.631, 3.183, 24.096], [6.135, 9.904, 22.704], [4.383, 3.297, 20.68], [9.602, 2.214, 20.378], [6.134, 1.931, 22.511], [0.816, 0.804, 20.864], [1.232, 10.337, 17.105], [4.383, 1.886, 24.469], [0.885, 1.892, 24.469], [4.5, 0.754, 20.831], [6.168, 2.204, 20.381], [9.635, 3.185, 24.096], [2.636, 9.906, 22.71], [9.756, 7.338, 20.418], [6.132, 3.182, 24.096], [9.672, 0.902, 18.798], [0.885, 7.14, 24.47], [9.638, 8.434, 24.098], [4.544, 10.091, 19.05], [2.635, 1.934, 22.51], [4.137, 8.452, 20.15], [4.385, 0.52, 22.996], [4.382, 5.768, 22.989], [7.872, 10.304, 18.738], [6.138, 7.18, 22.507], [4.354, 5.997, 20.828], [7.881, 1.887, 24.467], [0.696, 10.037, 19.241], [7.878, 3.409, 20.723], [2.704, 2.099, 20.378], [7.886, 7.137, 24.463], [0.884, 5.773, 22.993], [5.959, 7.353, 20.41], [0.881, 4.334, 24.522], [6.165, 3.647, 18.91], [6.489, 9.12, 19.74], [1.556, 7.99, 15.899], [4.383, 4.328, 24.517], [4.365, 4.649, 19.114], [0.853, 5.983, 20.844], [9.641, 1.936, 22.512], [2.636, 8.432, 24.096], [0.057, 5.322, 15.454], [7.845, 2.879, 16.27], [9.711, 6.061, 18.89], [7.885, 0.827, 20.708], [7.883, 4.329, 24.518], [0.97, 3.28, 20.461], [9.637, 9.906, 22.709], [7.87, 6.309, 20.773], [2.909, 3.214, 18.632], [6.134, 4.653, 22.704], [2.498, 7.296, 20.309], [9.331, 8.939, 19.291], [4.386, 7.135, 24.462], [2.634, 7.183, 22.509], [9.646, 7.186, 22.51], [1.776, 8.321, 18.512], [7.884, 5.768, 22.991], [0.916, 8.564, 20.751], [2.632, 4.656, 22.707], [7.885, 0.518, 22.996], [4.387, 9.576, 24.521], [7.883, 9.578, 24.522], [0.887, 9.582, 24.526], [7.89, 4.79, 19.142], [7.774, 4.989, 17.018], [2.036, 2.075, 16.745], [7.794, 4.106, 16.029], [7.7, 1.5, 14.41], [4.022, 5.089, 15.846], [9.693, 4.355, 13.573], [6.384, 6.738, 16.477], [7.177, 8.828, 15.151], [9.528, 3.588, 18.867], [7.941, 0.037, 16.448], [7.738, 4.587, 14.839], [0.499, 4.238, 15.882], [7.228, 8.706, 17.372], [3.298, 4.245, 15.362], [7.451, 9.349, 16.24], [6.108, 6.207, 18.814], [3.767, 9.34, 17.212], [1.026, 4.134, 17.075], [2.6, 5.812, 18.928], [4.657, 5.071, 16.95]]}, "structure_after_r2SCAN": {"cell_angstrom": [10.5, 10.5, 30.0], "elements": "Si Si Si O O Si O Si O O O O O Si O Si O Si O O O Si O O Si O O O O O Si Si Si O Si Si O Si O O O O Si O Si O O O O O Si Si O O O Si Si O O O Si O O Si O O O O O O O O O O Hf O Hf Hf Hf O O Hf O O O O O O Hf Hf O Hf Hf O O Hf Hf O O Hf Hf Hf O O O Hf O Hf O Hf Hf O O O O O Hf O O Hf O O O O O O O O O O Hf O O O O O Hf O O Hf O O O Hf O Ca C Ca C Ca Ca O O O O C O O C O O O O O", "tags": "01111111100001010101110111110010001100111110011111000000000100001001011121112222112112211221212212122121211122121112112211112121121122212122222111111111111111111111", "positions_angstrom": [[6.223, 4.49, 6.843], [6.124, 4.512, 9.92], [8.324, 2.566, 11.072], [3.99, 2.897, 12.514], [4.019, 6.36, 15.135], [1.268, 5.637, 10.936], [0.927, 5.043, 9.498], [1.766, 9.065, 16.993], [10.37, 5.933, 11.772], [4.187, 0.811, 6.192], [7.568, 8.087, 6.294], [6.368, 3.982, 8.37], [7.666, 4.291, 6.095], [3.507, 6.702, 13.583], [9.73, 7.758, 7.775], [4.661, 1.415, 12.324], [4.166, 2.169, 8.386], [9.681, 7.427, 12.043], [9.373, 4.705, 8.029], [8.75, 2.525, 12.605], [3.642, 0.41, 13.15], [2.976, 9.503, 12.844], [4.89, 8.663, 6.647], [1.88, 6.701, 13.63], [0.96, 7.913, 14.259], [6.397, 6.074, 10.342], [0.238, 3.197, 15.059], [6.596, 9.169, 10.752], [3.679, 10.112, 8.486], [10.27, 10.38, 7.502], [7.26, 10.333, 9.761], [9.988, 9.17, 8.516], [6.169, 7.696, 7.103], [6.127, 0.39, 8.668], [6.941, 7.612, 10.272], [3.775, 4.296, 11.789], [9.416, 6.224, 5.745], [9.2, 7.764, 6.24], [9.598, 3.219, 10.245], [2.171, 4.527, 11.648], [3.945, 8.222, 13.228], [1.589, 9.312, 13.681], [1.471, 8.558, 10.567], [8.571, 9.499, 9.193], [10.389, 3.931, 9.042], [8.249, 7.377, 11.319], [7.913, 1.11, 10.489], [7.088, 3.612, 10.846], [2.032, 7.034, 10.649], [9.933, 7.665, 13.661], [9.216, 4.729, 6.399], [3.746, 9.859, 6.866], [6.428, 7.874, 8.726], [5.076, 3.48, 6.237], [2.205, 9.547, 6.325], [0.645, 10.102, 6.169], [0.906, 2.618, 6.5], [0.977, 9.071, 9.136], [0.717, 1.18, 5.697], [4.571, 4.31, 10.379], [3.995, 2.358, 6.766], [5.842, 6.102, 6.804], [2.51, 2.918, 6.374], [4.596, 0.791, 9.148], [4.524, 1.001, 10.731], [0.59, 2.769, 8.12], [10.373, 3.712, 5.823], [2.582, 9.467, 11.267], [10.183, 8.895, 5.474], [0.061, 8.584, 11.375], [6.096, 1.345, 12.917], [4.219, 5.612, 12.652], [9.15, 4.784, 22.6], [5.606, 1.034, 18.608], [0.266, 4.857, 18.906], [2.206, 0.586, 19.016], [0.4, 0.648, 22.893], [5.649, 8.557, 23.99], [2.145, 3.31, 23.993], [5.649, 10.031, 22.601], [3.91, 3.419, 20.623], [9.151, 2.339, 20.278], [5.649, 2.058, 22.408], [0.352, 0.927, 20.768], [0.808, 10.387, 17.006], [3.897, 2.014, 24.366], [0.399, 2.019, 24.366], [4.026, 0.868, 20.733], [5.687, 2.323, 20.292], [9.149, 3.312, 23.993], [2.15, 10.034, 22.607], [9.269, 7.456, 20.316], [5.646, 3.309, 23.992], [9.236, 1.021, 18.738], [0.399, 7.267, 24.366], [9.152, 8.561, 23.994], [4.098, 10.188, 18.972], [2.15, 2.061, 22.407], [3.663, 8.558, 20.073], [3.899, 0.647, 22.892], [3.897, 5.895, 22.886], [7.423, 10.433, 18.681], [5.652, 7.307, 22.404], [3.874, 6.114, 20.72], [7.395, 2.014, 24.364], [0.245, 10.14, 19.145], [7.403, 3.526, 20.624], [2.247, 2.193, 20.264], [7.4, 7.264, 24.359], [0.398, 5.9, 22.89], [5.473, 7.45, 20.308], [0.395, 4.461, 24.419], [5.693, 3.745, 18.816], [6.016, 9.192, 19.576], [1.246, 8.014, 15.841], [3.898, 4.455, 24.414], [3.881, 4.72, 19.016], [0.348, 6.102, 20.729], [9.155, 2.063, 22.409], [2.15, 8.559, 23.992], [-0.292, 5.347, 15.381], [7.814, 3.441, 15.432], [9.207, 6.195, 18.767], [7.413, 0.938, 20.621], [7.397, 4.456, 24.415], [0.524, 3.396, 20.274], [9.152, 10.033, 22.606], [7.392, 6.416, 20.683], [2.598, 3.2, 18.493], [5.648, 4.781, 22.6], [2.026, 7.382, 20.203], [8.857, 9.043, 19.172], [3.9, 7.262, 24.359], [2.148, 7.31, 22.406], [9.16, 7.313, 22.407], [1.344, 8.389, 18.428], [7.398, 5.896, 22.888], [0.438, 8.673, 20.641], [2.146, 4.783, 22.604], [7.399, 0.645, 22.893], [3.901, 9.704, 24.417], [7.398, 9.705, 24.418], [0.401, 9.709, 24.423], [7.387, 4.896, 19.046], [7.27, 5.053, 16.921], [1.721, 2.128, 16.624], [7.453, 4.622, 15.696], [7.698, 1.376, 14.287], [3.669, 5.151, 15.772], [9.171, 4.455, 13.577], [5.982, 6.912, 16.403], [7.134, 9.431, 14.911], [9.025, 3.703, 18.753], [7.652, 0.388, 16.546], [7.272, 5.494, 14.769], [0.17, 4.256, 15.78], [6.766, 8.979, 17.093], [2.993, 4.31, 15.206], [7.185, 9.741, 16.108], [5.669, 6.33, 18.71], [3.356, 9.427, 17.148], [0.634, 4.137, 17.008], [2.108, 5.857, 18.844], [4.215, 5.137, 16.915]]}, "run_times": ["melt and quench of 2 cells with the learned potential PET-MAD, 64 runs (164 atoms): 2,156 to 4,932 s each on 4 vCPUs (AMD EPYC, Intel Xeon).", "r²SCAN relaxation, 125 runs (164 atoms): 141 to 1,114 s each on 16 vCPUs (AMD EPYC, Intel Xeon).", "HSE06 single point, 4 runs (164 atoms): 451 to 696 s each on 16 vCPUs (AMD EPYC)."]}